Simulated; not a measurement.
{"formula": "Ag3CuPd3O8", "space_group": "C2/m", "property": "relaxed structure and formation energy", "method": {"name": "r²SCAN+U (U = 3 eV on Cu)", "program": "dft", "known_error": "On oxides, oxysalts and halides of mono- and divalent Cu in our tests, each left out of the fit of its elements' energies, it missed measured formation enthalpies by 0.02 eV per atom on average. Its competing phases and elements may have used one too. Put on one zero, their energies agreed within 0.13 meV per atom in nine of ten, but about one magnetic run in fifty ended in another state."}, "notes": ["A learned potential took the relaxation's first steps, and DFT finished it. No distortion of lower symmetry was looked for, except any that an order of spins or orbitals brings, so the crystal may be unstable against one.", "The hull is built from a list of measured and predicted phases of these elements, in the same method. Most of those were relaxed by a learned potential and then loosely by DFT, which in a few left the potential's cell as it was.", "The energies of the metals with a U, and of O₂, F₂ and Cl₂, each have a shift that is fitted to measured formation enthalpies.", "The states at the Fermi level are averaged over about 0.1 eV.", "A label such as Ag1 counts that element's sites, in the structure's order.", "The formation energy is relative to fcc Ag, Cu's fitted energy, fcc Pd (ferromagnetic in r²SCAN, unlike the real metal; the moments lower that metal by about 10 meV per Pd atom) and O₂'s fitted energy.", "Our list of phases has no other structure of this formula, so none was compared.", "r²SCAN+U can choose the wrong magnetic order, or give one to a crystal that really has none."], "caution": "Some of these results are doubtful; see the notes after them.", "values": {"formation_energy_eV_per_atom": -0.491, "energy_above_hull_meV_per_atom": 45, "band_gap_eV": 0.0, "states_at_fermi_level_per_eV_per_atom": 0.21, "unenhanced_sommerfeld_coefficient_mJ_per_K2_per_mol_of_atoms": 0.49, "density_g_per_cm3": 6.74, "volume_Å3_per_atom": 13.7, "magnetic_order": "antiferromagnetic", "kind_of_order_is_decided_in_this_method": true, "net_moment_μB_per_formula_unit": 0.0, "dimensions_of_bonding": 3, "is_polar": false, "nearest_neighbours_Å": {"Cu–O": 1.94, "Pd–O": 2.01, "Ag–O": 2.07}, "neighbours": {"Ag1 and Ag2": "2 O at 2.07 Å (180° apart) and 4 Ag at 3.06 to 3.13 Å", "Cu": "6 O (2 at 1.94 and 4 at 2.17 Å, the nearest two 180° apart) [CuO₆ octahedron, uneven bonds, angles 79 to 101°]", "Pd1": "6 O (4 at 2.01 and 2 at 2.03 Å) [PdO₆ octahedron, angles 84 to 96°]", "Pd2": "6 O (4 at 2.02 and 2 at 2.08 Å) [PdO₆ octahedron, angles 80 to 100°]", "O1": "3 Pd (1 at 2.03 and 2 at 2.08 Å) and 1 Ag at 2.07 Å", "O2": "1 Cu at 1.94 Å and 2 Pd at 2.02 Å", "O3": "2 Pd at 2.01 and 2.02 Å, 1 Ag at 2.07 Å and 1 Cu at 2.17 Å"}, "shortest_distances_of_other_pairs_Å": {"Cu–Pd": 3.06, "Pd–Pd": 3.06, "Ag–Pd": 3.54, "Ag–Cu": 3.62}, "lowest_mixture_of_other_formulas": [{"formula": "AgPdO2", "space_group": "P2/m", "share_of_atoms": 0.4, "formation_energy_eV_per_atom": -0.511, "structure_is_from": "the Materials Project"}, {"formula": "AgPd3O6", "space_group": "Cmmm", "share_of_atoms": 0.333, "formation_energy_eV_per_atom": -0.578, "structure_is_from": "OQMD"}, {"formula": "AgO", "space_group": "P2_1/c", "share_of_atoms": 0.133, "formation_energy_eV_per_atom": -0.23, "structure_is_from": "the Materials Project"}, {"formula": "CuO", "space_group": "C2/c", "share_of_atoms": 0.133, "formation_energy_eV_per_atom": -0.813, "structure_is_from": "the Materials Project"}], "energy_above_that_mixture_meV_per_atom": 45}, "structure": {"cell": {"a": 10.499, "b": 6.263, "c": 7.089, "beta": 118.18}, "sites": [["Ag", "2a", 0, 0, 0], ["Ag", "4e", 0.25, 0.25, 0], ["Cu", "2d", 0, 0.5, 0.5], ["Pd", "2c", 0, 0, 0.5], ["Pd", "4f", 0.25, 0.25, 0.5], ["O", "4i", 0.1118, 0, 0.3315], ["O", "4i", 0.382, 0, 0.6428], ["O", "8j", 0.1394, 0.2324, 0.6686]], "relaxed_in": "r²SCAN+U (U = 3 eV on Cu)", "before_relaxation": {"source": "a calculated one from the Alexandria database", "space_group": "C2/m", "cell": {"a": 10.731, "b": 6.371, "c": 7.195, "beta": 118.68}, "sites": [["Ag", "2a", 0, 0, 0], ["Ag", "4e", 0.25, 0.25, 0], ["Cu", "2d", 0, 0.5, 0.5], ["Pd", "2c", 0, 0, 0.5], ["Pd", "4f", 0.25, 0.25, 0.5], ["O", "4i", 0.1134, 0, 0.3329], ["O", "4i", 0.3829, 0, 0.6398], ["O", "8j", 0.1382, 0.2371, 0.6664]]}}, "notes_on_the_results": {"notes": ["Through its 6 O, Cu shares edges with 6 Pd. Through its 6 O, each Pd shares edges with 2 Cu and 4 Pd. That count leaves out Ag.", "Occupations of the d shells' natural orbitals, out of 1 for each spin, with U = 3 eV on Cu: Cu, majority 1.00, 0.99 × 4 and minority 1.00, 0.99 × 3, 0.33.", "The electrons with a U may settle in several states, and this is the lowest that a search found in this cell.", "The crystal comes out as a metal with its U, which suits insulators: a U favours moments, and an order of charges or orbitals that would open a gap can be missed."]}, "run_times": {"relaxation_and_ground_state": ["The learned potential PET-MAD, first guess at the structure, which DFT may not use (15 atoms): 19 s on 4 vCPUs (AMD EPYC).", "r²SCAN+U single point, 5 runs: from 18 s to 33 s (both of those: 30 atoms, 15 k-points, spin-polarised, light settings) on 4 vCPUs (AMD EPYC), summing to 2.2 min.", "r²SCAN+U single point, 19 runs (spin-polarised): from 12 s (15 atoms, 144 k-points, light settings) to 99 s (30 atoms, 240 k-points) on 16 vCPUs (AMD EPYC), summing to 8.6 min.", "r²SCAN+U search for the lowest filling of the orbitals, 2 runs (spin-polarised, light settings): 15 s (15 atoms, 16 k-points) and 48 s (30 atoms, 9 k-points) on 4 vCPUs (AMD EPYC).", "r²SCAN+U relaxation, 4 runs (spin-polarised): from 45 s (15 atoms, 180 k-points, 6 steps) to 4.6 min (30 atoms, 240 k-points, 7 steps) on 16 vCPUs (AMD EPYC), summing to 8.2 min.", "r²SCAN+U single point with band energies (30 atoms, 240 k-points, bands at 169 k-points, spin-polarised): 3.0 min on 16 vCPUs (AMD EPYC).", "Together these used 5.5 vCPU-hours."]}}